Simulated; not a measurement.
{"formula": "Hf3Co4P4", "space_group": "Immm", "property": "Bader charges", "method": {"name": "r²SCAN, with Bader's analysis of the density", "program": "our DFT code", "known_error": "In our tests on over 100 crystals, our DFT code's and VASP's mean charges of an element differed by 0.01 e in the median, and by about 0.3 e at most, in perchlorates, where our DFT code's match a calculation with all the electrons."}, "notes": ["Sites are numbered by element in the order of the structure's list, and are given only where an element's atoms differ by 0.05 e or more.", "A Bader charge is not an oxidation state: in a salt it's usually smaller, and in an alloy it also counts how the atoms share the space.", "Our own script averages the atoms' charges, and gives any maximum of the density on a bond between two like atoms of a non-metal or metalloid to those atoms.", "Electrons between the atoms, as in an electride, count as an atom's unless the density has a maximum there.", "The values leave out spin–orbit coupling.", "The remaining notes are on the crystal's structure and ground state.", "r²SCAN puts the magnetic metals Cr, Fe and Co too low in energy beside many of their compounds, so one that has been made can seem unstable, most of all where that element is among its competing phases."], "caution": "The crystal's structure or ground state is in some doubt; see the notes after the results.", "structure": {"cell": {"a": 3.691, "b": 6.385, "c": 12.139}, "sites": [["Hf", "2a", 0, 0, 0], ["Hf", "4j", 0.5, 0, 0.376], ["Co", "8l", 0, 0.2999, 0.3242], ["P", "4h", 0, 0.207, 0.5], ["P", "4i", 0, 0, 0.2163]], "relaxed_in": "r²SCAN", "starting_structure": "a calculated one from the Alexandria database"}, "values": {"mean_charges_e": {"Hf": 1.71, "Co": -0.13, "P": -1.16}, "charges_of_unlike_sites_e": {"Hf1": 1.75, "Hf2": 1.69, "P1": -1.35, "P2": -0.96}, "mean_basin_volumes_Å3": {"Hf": 12.1, "Co": 10.9, "P": 15.8}}, "ground_state": {"method": "r²SCAN", "program": "our DFT code", "energy_above_hull_meV_per_atom": 71, "magnetic_order": "antiferromagnetic"}, "notes_on_the_results": {"notes": ["The remaining notes are on the crystal's structure and ground state.", "DFT often gives a metal weak moments that the real one lacks, so this one's may not be real."]}, "run_times": {"this_property": ["Our DFT code, r²SCAN single point with Bader charges (22 atoms, 324 k-points, spin-polarised): 3.0 min on 16 vCPUs (AMD EPYC)."]}}